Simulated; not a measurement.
{"step": "Ru(cyclo[C(C(CH3)2)CHCHC(CH3)CHCH])(chd)* → Ru(chd)* + cyclo[C(C(CH3)2)CHCHC(CH3)CHCH]*", "abbreviations": {"chd": "1,3-cyclohexadiene, C6H8"}, "face": "Ru(10-11)", "about": "Part of a network of reactions for the thermal atomic layer deposition of Ru on itself. The slab was cut from the crystal at rev-vdW-DF2's lattice (a = 2.711, c = 4.276 Å), and is 6.5 Å thick, with its lowest 50% of atoms held. In rev-vdW-DF2 its surface energy is 10% above that of the lowest face that was tried, (0001). In rev-vdW-DF2's tests of this slab with Cl, CO and an adatom, a finer k-mesh than the energies' moved an energy of adsorption by up to 0.02 eV (1.0%), a wider cell (where the site was the same) by 0.008 eV (0.4%), and more held layers by 0.09 eV (4.8%), where the percentages are of those energies' mean size.", "method": "Plane-wave PAW DFT in our DFT code. rev-vdW-DF2 made the structures and vibrations, from starts that learned potentials proposed, and r²SCAN+rVV10, optB88-vdW and RPBE are single points on those structures. optB88-vdW is close kin to rev-vdW-DF2, so their agreement shows little, and RPBE has no dispersion, so it binds large fragments too weakly. A star marks what is adsorbed. Each fragment is alone in its cell on a clean face, where a film that grows is crowded and rough. Energies are electronic, with no zero-point energy unless they say so. The slab is Ru96, with its lowest 48 atoms held, in a cell of 1.59 nm² by 25 Å, with a dipole correction. Its k-mesh is 2×2 shifted for structures and 2×2 shifted for energies, which are extrapolated from a Gaussian smearing of 0.2 eV. Each energy had a search for lower electronic states. rev-vdW-DF2's also tested for a magnet, and the other methods have spin only where it found one. Wavenumbers are with the slab held still, so by the reduced mass the stretch of a bond to one of its atoms is too low, by up to about half where that atom is much the lighter. Reactants and products are each at their lowest found, and apart, from runs that aren't among those timed here. Atoms count as bonded within 1.22 times the sum of their covalent radii plus 0.1 Å, and hollows of different stacking aren't told apart.", "search": "The learned potential PET-MAD began 32 scans, and refined the lowest, which it also tried at 24 other places. Another learned potential climbed from 32 copies of the lowest tops. A second search began from a low pose of Ru(cyclo[C(C(CH3)2)CHCHC(CH3)CHCH])(chd)* that DFT had relaxed. DFT tried 3 of the lowest paths, and a lower one may exist. Moves between sites and conformers are taken to be faster than the step. One calculator jumped between all these structures, which is the likely cause of any warning on its trajectory's energy.", "known_errors": ["Against 15 barriers of small molecules on Ru, Rh, Ir and NiAl, derived from measurements (three are those of functionals that match molecular beams, one of them RPBE), the mean absolute error was 0.41 eV (46% of the mean size) in rev-vdW-DF2, 0.50 (55%) in r²SCAN+rVV10, 0.35 (39%) in optB88-vdW and 0.16 (18%) in RPBE. On average rev-vdW-DF2 put the 7 from the gas 0.56 eV (77%) too low, the 5 splittings on the surface 0.29 eV (31%) too low and the 3 recombinations 0.28 eV (22%) too high. In rev-vdW-DF2, 29 differences between them of over 0.2 eV (0.87 on average) were 58% off, and 86% had the right sign. So rev-vdW-DF2 missed our pass mark (0.2 eV and 25%, with differences under 50% off and 85% right in sign). RPBE met it. Trends between faces are barely tested. No measured case had a halogen, a precursor or a large ligand, or was on Mo or a silicide.", "In all 26 whole reactions that were checked against tabulated enthalpies (of metal halides, carbonyls and RuO₄), all four methods put the way from the gaseous precursor to the film too far uphill, by a mean 1.6 to 1.9 eV a molecule (47% to 57% of the mean size). Their spread doesn't show this error, and how it's shared among the steps is unknown.", "A random 162 steps were searched again on PET-MAD alone, about three times as hard and from another seed. In rev-vdW-DF2 its top was over 0.1 eV lower (about 14% of a typical barrier) in 24, and that much higher in 11. Only 10 of the lower ones were converged saddles that lead to the products, and those were at most 0.5 eV lower.", "As a test of the program alone, VASP made r²SCAN+rVV10 single points on the same structures for 1099 steps of smaller fragments without spin. Its barriers differed from our DFT code's by a mean 0.004 eV (0.6% of their mean size), and by at most 0.03."], "outcome": "The top is a saddle that was converged on DFT's forces, with a negative curvature along its mode. DFT relaxations from its two sides gave the structures before and after it. Those could stop at 0.05 eV/Å, so either may be a shelf and no true minimum.", "top_above_the_reactants_eV": {"rev-vdW-DF2": 0.65, "r²SCAN+rVV10": 0.65, "optB88-vdW": 0.63, "RPBE": 0.56, "range": "0.09 eV, 14% of their mean size (0.02 eV without RPBE)"}, "reaction_energy_eV": {"rev-vdW-DF2": -0.41, "r²SCAN+rVV10": -0.37, "optB88-vdW": -0.47, "RPBE": -0.79, "range": "0.42 eV, 82% of their mean size (0.10 eV without RPBE)", "signs": "agree"}, "rates": {"about": "By transition-state theory, at kT/h over the highest in free energy of the top and the two sides, with no tunnelling, diffusion or count of equivalent paths. Where two fragments meet, a constant is per site, and is to be multiplied by both coverages. The adsorbate's atoms vibrate harmonically on a rigid slab, with imaginary modes and those under 50 cm⁻¹ raised to that, which understates the entropy of what is loosely bound.", "°C": [200, 300, 400], "forward": {"rev-vdW-DF2_zero_point_change_to_the_top_eV": -0.04, "rev-vdW-DF2_prefactor_over_the_top_at_300_°C_per_s": "5.2e+12", "log10_rate_constant_per_s": {"rev-vdW-DF2": [6.2, 7.3, 8.1], "r²SCAN+rVV10": [6.2, 7.3, 8.1], "optB88-vdW": [6.4, 7.5, 8.3], "RPBE": [7.1, 8.1, 8.8], "range": [0.9, 0.8, 0.7], "range_without_RPBE": [0.2, 0.2, 0.2]}}, "backward": {"rev-vdW-DF2_zero_point_change_to_the_top_eV": -0.06, "rev-vdW-DF2_prefactor_over_the_top_at_300_°C_per_s": "1.2e+12", "log10_rate_constant_per_s": {"rev-vdW-DF2": [1.5, 3.3, 4.6], "r²SCAN+rVV10": [1.9, 3.7, 4.9], "optB88-vdW": [1.0, 3.0, 4.3], "RPBE": [-1.6, 0.8, 2.5], "range": [3.5, 2.9, 2.4], "range_without_RPBE": [0.9, 0.7, 0.6]}}}, "in_rev-vdW-DF2": {"apart": {"Ru(cyclo[C(C(CH3)2)CHCHC(CH3)CHCH])(chd)*": "Ru to 5 Ru; C to 1 Ru (×8)", "Ru(chd)*": "Ru to 5 Ru; C to 1 Ru (×3)", "cyclo[C(C(CH3)2)CHCHC(CH3)CHCH]*": "C to 1 Ru (×6)"}, "along_the_path": {"before": {"eV_against_the_top_on_the_structures_mesh": -0.59, "parting_Ru1–C23_Å": 2.29, "bonded": "Ru to 5 Ru; C to 1 Ru (×8)"}, "top": {"eV_against_the_top_on_the_structures_mesh": 0.0, "parting_Ru1–C23_Å": 3.07, "bonded": "Ru to 3 Ru; C to 1 Ru (×8)"}, "after": {"eV_against_the_top_on_the_structures_mesh": -0.02, "parting_Ru1–C23_Å": 3.27, "bonded": "Ru to 4 Ru; C to 1 Ru (×7); C to 2 Ru"}}, "at_the_top": {"bonds_to_the_slab_Å": {"Ru1–Ru(s)": [2.35, 2.45, 2.7], "C6–Ru(s)": [2.16], "C7–Ru(s)": [2.41], "C9–Ru(s)": [2.15], "C12–Ru(s)": [2.22], "C21–Ru(s)": [2.14], "C23–Ru(s)": [2.45], "C27–Ru(s)": [2.18], "C29–Ru(s)": [2.21]}, "own_bonds_Å": {"C2–C6": 1.51, "C6–C7": 1.46, "C7–C9": 1.44, "C9–C11": 1.46, "C11–C12": 1.46, "C12–C13": 1.52, "C12–C17": 1.52, "C11–C21": 1.45, "C6–C23": 1.44, "C21–C23": 1.44, "Ru1–C25": 2.2, "C25–C27": 1.47, "C27–C29": 1.44, "C29–C31": 1.53, "C31–C34": 1.54, "Ru1–C37": 2.12, "C25–C37": 1.44, "C34–C37": 1.51}, "bader_charge_e": -0.8, "bader_charges_e": {"Ru1": 0.18, "C2": 0.02, "C6": -0.07, "C7": -0.12, "C9": -0.12, "C11": -0.06, "C12": -0.08, "C13": 0.02, "C17": -0.01, "C21": -0.12, "C23": -0.12, "C25": -0.1, "C27": -0.11, "C29": -0.17, "C31": 0.03, "C34": 0.05, "C37": -0.15}, "work_function_eV": {"clean": 5.2, "with_it": 3.87}, "d_band_centre_of_the_bonded_atoms_when_clean_eV": -1.38, "largest_move_of_a_slab_atom_Å": 0.17, "wavenumbers_cm-1": "32 57 67 78 81 102 129 161 172 187 191 196 201 203 229 241 249 272 282 322 325 347 348 371 374 408 427 434 481 486 495 513 529 538 564 628 651 686 736 752 756 772 781 801 825 842 853 856 870 881 899 912 933 958 962 964 996 1001 1018 1035 1044 1045 1084 1106 1111 1125 1135 1162 1202 1226 1262 1263 1272 1284 1316 1322 1325 1327 1341 1344 1345 1362 1367 1379 1380 1387 1399 1416 1418 1421 1426 1430 1465 2609 2651 2774 2803 2867 2868 2872 2872 2894 2922 2943 2956 2962 2968 2976 2988 2992 2998 3002 3032 3079", "structure_Å": "Ru1 0.00 0.00 1.73; C2 -4.42 -0.07 2.96; H3 -5.37 -0.47 2.57; H4 -4.59 0.21 4.01; H5 -3.67 -0.87 2.92; C6 -3.98 1.14 2.15; C7 -4.95 2.20 1.89; H8 -6.00 1.97 2.11; C9 -4.58 3.59 1.90; H10 -5.35 4.32 2.17; C11 -3.18 3.99 1.98; C12 -2.77 5.39 2.04; C13 -1.42 5.67 2.69; H14 -1.44 5.40 3.77; H15 -1.16 6.73 2.60; H16 -0.58 5.09 2.24; C17 -3.80 6.38 2.55; H18 -4.78 6.36 2.01; H19 -3.40 7.41 2.52; H20 -4.09 6.16 3.60; C21 -2.19 2.94 2.15; H22 -1.26 3.18 2.66; C23 -2.61 1.55 2.19; H24 -1.90 0.85 2.66; C25 1.89 -0.25 2.82; H26 1.96 -1.31 3.09; C27 3.13 0.32 2.26; H28 4.03 -0.29 2.38; C29 3.27 1.74 2.09; H30 4.30 2.12 2.21; C31 2.19 2.68 2.64; H32 2.66 3.61 2.98; H33 1.46 2.99 1.84; C34 1.37 2.04 3.77; H35 1.99 2.06 4.69; H36 0.49 2.67 3.99; C37 0.97 0.60 3.52; H38 0.39 0.14 4.34; Ru(s) 0.24 1.16 -0.31; Ru(s) -1.53 -0.98 -0.27; Ru(s) 1.12 -1.36 0.02; Ru(s) -3.53 0.68 0.09; Ru(s) -4.46 3.24 -0.22; Ru(s) -2.68 5.35 -0.18; Ru(s) -1.76 2.80 0.06; Ru(s) 2.85 0.77 0.15"}}, "notes": ["Whatever has over nine atoms other than H is in a wider cell than the rest. Each energy is taken against its own cell's clean slab."], "doubts": ["Some of these results are doubtful; see the notes after them."], "notes_on_the_results": {"doubts": ["Ru(cyclo[C(C(CH3)2)CHCHC(CH3)CHCH])(chd)* has a ring that lies on the slab, and holds its Ru by only one carbon, so it's well on the way to splitting.", "Ru(chd)* has a ring that lies on the slab, and holds its Ru by only one carbon, so it's well on the way to splitting.", "On a rigid slab the saddle has no imaginary mode, so its lowest one is left out of the rates."]}, "run_times": ["a search for a fragment's poses with the learned potential PET-MAD (134 atoms): 1,974 s on 16 vCPUs (Intel Xeon).", "a search for a step's saddles with the learned potential PET-MAD, 2 runs (134 atoms): 2,131 to 2,292 s each on 16 vCPUs (AMD EPYC, Intel Xeon).", "rev-vdW-DF2 search for a saddle and its ends in our DFT code, with the learned potential PET-MAD choosing the steps, 2 runs (134 atoms): 4,786 to 7,689 s each on 16 vCPUs (AMD EPYC).", "rev-vdW-DF2 relaxation of a slab in our DFT code (96 atoms): 107 s on 16 vCPUs (Intel Xeon).", "rev-vdW-DF2 single point on a slab in our DFT code, with a search for lower electronic states, 3 runs (96 to 134 atoms): 45 to 1,620 s each on 16 vCPUs (AMD EPYC, Intel Xeon).", "r²SCAN+rVV10 single point on a slab in our DFT code, with a search for lower electronic states, 2 runs (96 to 134 atoms): 422 to 655 s each on 16 vCPUs (Intel Xeon).", "optB88-vdW single point on a slab in our DFT code, with a search for lower electronic states, 2 runs (96 to 134 atoms): 58 to 80 s each on 16 vCPUs (AMD EPYC).", "RPBE single point on a slab in our DFT code, with a search for lower electronic states, 2 runs (96 to 134 atoms): 39 to 78 s each on 16 vCPUs (AMD EPYC).", "searches for saddles and their ends with a learned potential, and not DFT (134 atoms): 32 s on one shared H100.", "rev-vdW-DF2 force constants of an adsorbate by finite differences in our DFT code, 7 runs (134 atoms): 1,153 to 2,892 s each on 16 vCPUs (AMD EPYC, Intel Xeon)."]}